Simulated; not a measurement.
{"formula": "LaGaSi2", "space_group": "P-3m1", "property": "plasma frequency and Fermi velocity", "method": {"name": "r²SCAN", "program": "The DFT code and BoltzTraP2 26.3.1", "known_error": "In our tests on 28 metals, its plasma frequencies missed the measured ones by 13% in the median and were mostly too high, most of all in the magnets Fe and FeSn, at 1.7 and 2.6 times the measured."}, "notes": ["BoltzTraP2 interpolated the bands from 2662 irreducible k-points. The sums over the Fermi surface are at 300 K, without spin–orbit coupling. The plasma frequency is Drude's, unscreened. All electrons are taken to have one mean free path λ, which isn't calculated. Correlations that make electrons heavier are left out."], "structure": {"cell": {"a": 4.187, "c": 11.405}, "sites": [["La", "2c", 0, 0, 0.1854], ["Ga", "2d", "1/3", "2/3", 0.4114], ["Si", "2d", "1/3", "2/3", 0.0062], ["Si", "2d", "1/3", "2/3", 0.6365]], "relaxed_in": "r²SCAN", "starting_structure": "a calculated one from the Alexandria database"}, "values": {"plasma_frequency_eV": 3.79, "rms_fermi_velocity_1e5_m_per_s": 5.58, "resistivity_times_mean_free_path_1e-16_ohm_m2": 21.9, "lowest_plasma_frequency_eV": 2.11, "highest_plasma_frequency_eV": 4.39, "resistivity_times_mean_free_path_along_best_axis_1e-16_ohm_m2": 16.9, "resistivity_times_mean_free_path_along_worst_axis_1e-16_ohm_m2": 53.9}, "ground_state": {"method": "r²SCAN", "program": "dft", "energy_above_hull_meV_per_atom": 94, "magnetic_order": "none"}, "notes_on_the_results": {"notes": ["The plasma frequency is 4.39 eV in the ab plane and 2.11 along c, with a root mean square of 3.79. On their own k-mesh, these sums have 0.38 states per eV and atom at the Fermi level.", "The resistivity times λ is 16.9 × 10⁻¹⁶ Ω m² in the ab plane and 53.9 along c, with a harmonic mean of 21.9."]}, "run_times": {"this_property": ["r²SCAN single point with band energies (8 atoms, 400 k-points, bands at 58 k-points): 15 s on 4 vCPUs (AMD EPYC).", "r²SCAN single point with band energies, 8 runs (8 atoms, 400 k-points): from 8 s (bands at 152 k-points) to 35 s (bands at 2,662 k-points) on 16 vCPUs (AMD EPYC), summing to 1.9 min.", "BoltzTraP2, band interpolation and Boltzmann transport, 5 runs (8 atoms, 5 bands): from 4 s (152 irreducible k-points) to 61 s (2,662 irreducible k-points) on 4 vCPUs, summing to 87 s.", "Together these used 37 vCPU-minutes."]}}